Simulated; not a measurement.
{"formula": "Cr3Ir5", "space_group": "I4/mmm", "property": "altermagnetism and spin splitting", "method": {"name": "r²SCAN", "program": "dft", "known_error": "Its classing of a given order agreed with a second analysis for all 137 antiferromagnets in our tests, so it is as sure as the calculated order and structure."}, "notes": ["The values leave out spin–orbit coupling.", "The remaining notes are on the crystal's structure and ground state.", "r²SCAN can give a metal moments that are too large, or that the real one lacks, and can choose the wrong order.", "r²SCAN's large moments on Cr made several metals' volumes over 5% too large in our tests."], "values": {"is_altermagnet": false, "largest_spin_moment_within_a_sphere_μB": 2.64}, "structure": {"cell": {"a": 3.808, "c": 15.135}, "sites": [["Cr", "2a", 0, 0, 0], ["Cr", "4e", 0, 0, 0.2477], ["Ir", "2b", 0, 0, 0.5], ["Ir", "8g", 0, 0.5, 0.1252]], "relaxed_in": "r²SCAN", "starting_structure": "a calculated one from the Alexandria database"}, "ground_state": {"method": "r²SCAN", "program": "dft", "energy_above_hull_meV_per_atom": 0, "magnetic_order": "antiferromagnetic"}, "notes_on_the_results": {"notes": ["In the calculated order, spins are opposed in all of the Cr2–Cr2 pairs at 2.69 Å and in none of the Cr1–Cr2 pairs at 3.75 Å. An element's sites are numbered as they come in the structure. The real crystal's pattern can be another.", "It isn't an altermagnet, since a translation takes one spin's atoms to the other's, which makes the two spins' bands the same at every k-point. None of the orders that were searched is one."]}}